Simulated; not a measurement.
{"formula": "Cs2TeI6", "space_group": "Fm-3m", "property": "the band gap in the modified Becke–Johnson potential, a semilocal stand-in for a hybrid", "method": {"name": "the mBJ potential, starting from the crystal as relaxed in r²SCAN+rVV10", "program": "VASP 6.6.1", "run_in": "mBJ", "in_general": "Tran and Blaha's potential (2009) is made for gaps. It is self-consistent on the ground state's structure and magnetic order, without spin–orbit coupling. In our tests against measured gaps, it erred by 0.2 eV without bias for 29 common s–p semiconductors, where r²SCAN was 0.55 too low. mBJ averaged 0.7 too low for wide-gap insulators, 0.4 for empty d shells and 1.3 for copper(I). Open d shells can be far off. VASP gives the potential and its levels, and our own scripts find the band edges.", "caveats": ["The authors of mBJ fitted its two parameters to the measured band gaps of 23 solids, and this crystal may have been among them."]}, "values": {"band_gap_in_mBJ_in_eV": 1.6, "excess_of_the_least_direct_gap_over_the_band_gap_in_mBJ_in_eV": 0.29}, "structure": {"cell": {"a": 11.683}, "sites": [["Cs", "8c", 0.25, 0.25, 0.25], ["Te", "4a", 0, 0, 0], ["I", "24e", 0.252, 0, 0]], "relaxed_in": "r²SCAN+rVV10", "starting_structure": "a calculated one from the Materials Project"}, "notes_on_the_results": {"notes": ["Band gap in mBJ, by VASP, on the structure that r²SCAN+rVV10 gave: 1.60 eV, indirect, from W to L. The least direct gap is 1.89 eV, at L.", "The potential's strength c, which follows from the cell's mean of |∇ρ|/ρ, is 1.26. Becke and Johnson's own potential has c = 1.", "Band gap in r²SCAN+rVV10 itself, by our DFT code in the ground state: 1.46 eV, indirect, from Γ to L."]}, "run_times": {"this_calculation": ["VASP, mBJ ground state and band-edge search (9 atoms, 3×3×3 k-mesh): 67 s on 16 vCPUs (Intel Xeon)."]}}